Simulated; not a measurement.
{"formula": "KBe2(BO3)F2", "space_group": "R32", "property": "phonon spectrum", "method": {"name": "harmonic phonons by finite displacements in r²SCAN", "program": "The DFT code for the forces and phonopy 4.13 for the interpolation, with our own scripts for the force constants and sums", "known_error": "In our tests of r²SCAN on insulators without moments, the highest optical frequency at Γ, without any longitudinal shift, was typically 1.3% from the measured one (91 crystals) and the entropy at 298 K 1.2% (62), with nine in ten within about 6 and 4%, but one soft polar mode was 30% too low."}, "notes": ["The force constants are from frozen waves at 8 distinct wavevectors, on a superlattice that is at least 16 Å across.", "The LO–TO splitting is from Born charges and ε∞ found by perturbation theory with r²SCAN.", "The optical frequencies at Γ are without the shift of the longitudinal modes.", "The sums over the modes are given whether or not the crystal survives to each temperature, and leave out anharmonicity and thermal expansion.", "An instability between the calculated wavevectors could be missed, as could a weak one to a uniform strain.", "The Debye temperature is that of a Debye spectrum with the same mean frequency, and can lie far from the usual one, which rests on the sound waves.", "The dispersion's lines are in the reciprocal axes of the conventional cell, and run from Γ up to the wave that doubles the primitive cell. A point with * is interpolated, which is least sure for the lowest branches, and can make a real mode imaginary. At ζ = 0 the longitudinal modes have their shift for that direction.", "Wavevectors q are in the reciprocal axes of the conventional cell.", "The remaining notes are on the crystal's structure and ground state.", "The gap in r²SCAN is typically 20 to 30% too narrow, by our tests."], "values": {"has_imaginary_modes": false, "highest_frequency_cm-1": 1424, "optical_frequencies_at_gamma_cm-1": [82, 82, 107, 143, 143, 216, 216, 347, 352, 352, 405, 597, 659, 659, 730, 751, 751, 800, 800, 867, 896, 996, 1313, 1313], "highest_longitudinal_frequency_at_gamma_cm-1": 1412, "frequencies_at_zone_boundary_cm-1": {"q = (0, 1/2, 1)": [50, 88, 102, 108, 113, 142, 209, 240, 245, 283, 340, 360, 414, 449, 489, 524, 644, 695, 760, 765, 823, 856, 865, 891, 1062, 1355, 1418], "q = (0, 0, 3/2)": [52, 52, 68, 88, 88, 130, 131, 131, 213, 213, 352, 353, 353, 405, 599, 659, 659, 727, 751, 751, 800, 800, 898, 978, 996, 1313, 1313], "q = (1/2, 0, 1/2)": [77, 81, 108, 116, 141, 145, 195, 215, 249, 283, 339, 361, 416, 449, 489, 524, 648, 697, 760, 766, 823, 853, 853, 900, 1061, 1355, 1421]}, "dispersion_cm-1": {"(ζ, 0, 0)": {"ζ = 0": [0, 0, 0, 82, 83, 107, 143, 160, 216, 222, 347, 352, 362, 405, 597, 659, 660, 730, 751, 791, 800, 867, 888, 896, 996, 1313, 1412], "ζ = 3/4": [41, 85, 94, 118, 128, 143, 167, 198, 232, 271, 304, 340, 408, 423, 512, 587, 674, 724, 762, 768, 814, 829, 881, 924, 1031, 1332, 1395], "ζ = 3/2": [50, 88, 102, 108, 113, 142, 209, 240, 245, 283, 340, 360, 414, 449, 489, 524, 644, 695, 760, 765, 823, 856, 865, 891, 1062, 1355, 1418]}, "(ζ, ζ, 0)": {"ζ = 0": [0, 0, 0, 82, 83, 107, 143, 160, 216, 222, 347, 352, 362, 405, 597, 659, 660, 730, 751, 791, 800, 867, 888, 896, 996, 1313, 1412], "ζ = 1/3*": [64, 90, 114, 117, 130, 133, 209, 231, 245, 247, 370, 371, 397, 436, 437, 625, 626, 688, 763, 771, 827, 827, 867, 868, 1072, 1393, 1394], "ζ = 1/2": [50, 88, 102, 108, 113, 142, 209, 240, 245, 283, 340, 360, 414, 449, 489, 524, 644, 695, 760, 765, 823, 856, 865, 891, 1062, 1355, 1418]}, "(0, 0, ζ)": {"ζ = 0": [0, 0, 0, 82, 82, 143, 143, 154, 216, 216, 347, 352, 352, 405, 599, 659, 659, 730, 751, 751, 800, 800, 896, 979, 996, 1313, 1313], "ζ = 3/4*": [36, 41, 42, 69, 97, 133, 141, 143, 211, 219, 351, 352, 353, 405, 599, 658, 659, 729, 750, 753, 799, 800, 897, 978, 997, 1312, 1313], "ζ = 3/2": [52, 52, 68, 88, 88, 130, 131, 131, 213, 213, 352, 353, 353, 405, 599, 659, 659, 727, 751, 751, 800, 800, 898, 978, 996, 1313, 1313]}}, "density_of_states": {"bin_width_cm-1": 100, "percent_of_modes": [10, 15, 12, 8, 9, 4, 6, 10, 13, 1, 4, 0, 0, 4, 3]}, "mean_frequency_cm-1": 527, "mean_frequency_by_element_cm-1": {"K": 112, "Be": 711, "B": 941, "O": 573, "F": 275}, "debye_temperature_of_the_mean_frequency_K": 1011, "widest_gap_cm-1": 240, "branch_groups": [{"branches": 10, "range_cm-1": [0, 289], "kinetic_energy_percent": {"F": 41, "K": 30, "O": 22}}, {"branches": 7, "range_cm-1": [301, 675], "kinetic_energy_percent": {"O": 48, "Be": 22, "F": 21}}, {"branches": 1, "range_cm-1": [688, 730], "kinetic_energy_percent": {"B": 37, "Be": 32, "O": 25}}, {"branches": 2, "range_cm-1": [750, 791], "kinetic_energy_percent": {"Be": 58, "O": 30, "B": 12}}, {"branches": 4, "range_cm-1": [799, 979], "kinetic_energy_percent": {"Be": 57, "O": 33}}, {"branches": 1, "range_cm-1": [996, 1072], "kinetic_energy_percent": {"O": 77, "Be": 22}}, {"branches": 2, "range_cm-1": [1312, 1424], "kinetic_energy_percent": {"B": 71, "O": 26}}], "zero_point_energy_meV_per_atom": 98.1, "vibrational_free_energy_meV_per_atom": {"50 K": 98, "100 K": 96, "200 K": 88, "298 K": 73, "600 K": -1, "1000 K": -149}, "vibrational_entropy_J_per_K_mol_atoms": {"50 K": 1.6, "100 K": 5.0, "200 K": 11.4, "298 K": 16.8, "600 K": 29.7, "1000 K": 41.1}, "isochoric_heat_capacity_J_per_K_mol_atoms": {"50 K": 3.2, "100 K": 6.8, "200 K": 11.8, "298 K": 15.4, "600 K": 21.1, "1000 K": 23.3}, "isochoric_specific_heat_at_298_K_J_per_g_K": 0.902, "mean_on_site_force_constant_N_per_m": {"K": 33, "Be": 296, "B": 691, "O": 425, "F": 128}, "rms_displacement_along_one_axis_at_298_K_Å": {"K": 0.144, "Be": 0.097, "B": 0.092, "O": 0.11, "F": 0.142}, "rms_displacement_along_one_axis_at_0_K_Å": {"K": 0.065, "Be": 0.06, "B": 0.054, "O": 0.059, "F": 0.072}, "rms_displacement_by_axis_at_298_K_Å": {"K": {"c": 0.167, "perpendicular to c": 0.131}, "Be": {"c": 0.129, "perpendicular to c": 0.076}, "B": {"c": 0.132, "perpendicular to c": 0.063}, "O": {"c": 0.167, "perpendicular to c": 0.064}, "F": {"c": 0.127, "perpendicular to c": 0.15}}}, "structure": {"cell": {"a": 4.425, "c": 18.535}, "sites": [["K", "3a", 0, 0, 0], ["Be", "6c", 0, 0, 0.1976], ["B", "3b", 0, 0, 0.5], ["O", "9e", 0.6906, 0, 0.5], ["F", "6c", 0, 0, 0.2797]], "relaxed_in": "r²SCAN", "starting_structure": "a measured one from the Crystallography Open Database"}, "ground_state": {"method": "r²SCAN", "program": "dft", "energy_above_hull_meV_per_atom": 0, "magnetic_order": "none"}, "notes_on_the_results": {"notes": ["The zone's boundary is listed only where a wave doubles the cell. The softest mode there has 37% of its kinetic energy on K, 36% on F and 20% on O."]}, "run_times": {"this_property": ["r²SCAN single point, 47 runs: from 9 s (9 atoms, 128 k-points) to 20 s (18 atoms, 64 k-points) on 4 vCPUs (AMD EPYC), summing to 13 min.", "r²SCAN single point, 57 runs (36 atoms, 32 k-points): 8 to 18 s each on 16 vCPUs (AMD EPYC), summing to 11 min.", "r²SCAN DFPT permittivity and Born charges with their ground state (9 atoms, 108 k-points, further k-points of its own for the field's response): 11 s on 4 vCPUs (AMD EPYC).", "phonopy, phonon spectrum and thermal properties from given force constants (9 atoms): 4 s on 4 vCPUs (Intel Xeon).", "phonopy, phonon density of states from given force constants (9 atoms): 3 s on 4 vCPUs (Intel Xeon).", "phonopy, phonon dispersion from given force constants (9 atoms): 2 s on 4 vCPUs (Intel Xeon).", "Together these used 3.9 vCPU-hours."]}}